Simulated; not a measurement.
{"reaction": "ReCl4 → ReCl3 + Cl", "what": "Loss of Cl from rhenium tetrachloride as a radical, in the gas", "about": "Each species is calculated as one uncharged molecule in vacuum, in its lowest form found, whatever its form in a real solid, liquid or vapour. Molecules are chosen to fill series, and some have never been made.", "series": ["Loss of Cl from MCl4 as a radical, in the gas", "Loss of X from ReX4 as a radical, in the gas", "Loss of Cl from ReClₙ as a radical, in the gas"], "method": {"program": "The DFT code, in Gaussian basis sets, with all electrons and scalar relativity (X2C).", "structures": "Shapes, conformers and spins were searched with the learned potential OrbMol-v2. The lowest few of each spin were then relaxed in PBE0-D3(BJ), which also gave the harmonic vibrations. That used x2c-TZVPPall on C and H, and the energies' basis on other atoms.", "energies": "Single points on those structures, each with a search for lower electronic states, in x2c-TZVPPall (quadruple zeta from K on) with added diffuse functions, and with no counterpoise correction. Open shells are unrestricted, and so is a singlet where that lowers it. Each species has the spin that is lowest in ωB97M-V, which is the main method. ωB97M(2) is a double hybrid. Its second-order term can fail badly for a partly filled d shell, above all in the first row.", "CCSD(T)": "On restricted Hartree–Fock orbitals, in x2c-TZVPPall, plus MP2's change on going to x2c-QZVPPall with added diffuse functions. Hf to Hg instead have cc-pwCVTZ-PP and cc-pwCVQZ-PP, with core potentials. The valence is correlated, with any shells just under it, and the rest is frozen. It isn't extrapolated to a complete basis.", "thermal_terms": "An ideal gas at 1 bar, of rigid rotors with PBE0-D3(BJ)'s unscaled harmonic vibrations. The entropy of modes under about 100 cm⁻¹ is damped by Grimme's formula. Only one conformer counts, so entropies and free energies of floppy molecules are rough. All the methods share these terms, and the spin–orbit shift.", "charges_and_bond_orders": "Intrinsic charges and spin populations come from the DFT code's own form of intrinsic atomic orbitals, and bond orders are Wiberg–Mayer indices in similar orbitals.", "spin_orbit_coupling": "Its shift is that of self-consistent two-component PBE0, in a triple-zeta basis with spin–orbit core potentials on heavy atoms. A light degenerate radical has its first-order lowering instead, and a free F, Cl or Br atom has its hydride's shift plus that lowering (an atom's from the DFT code's built-in PBE atom)."}, "check_against_measurements": "On 30 measured transition metals' bond enthalpies (nearly all to F, Cl or methyl, and none of them to Zr or Hf), ωB97M-V is off by a mean of 18 kJ/mol (4.8%), and passes the marks that were set beforehand. Its changes between like molecules are 23% off, and 47 of the 49 clear ones have the right sign. The other methods' mean errors are PBE0-D3(BJ) 3.7%, r²SCAN-D4 6.2%, ωB97M(2) 5.3%, CCSD(T) 3.8% on 25. CCSD(T)'s leaves out 1 case with a free Cu atom or opposed spins, withheld by a rule made after this check showed that such values can be far off.", "check_of_the_search": "Of 139 random reactions that were searched again, with 2.5 times the effort and other random starts, 0 of 263 species and 2 of 32 saddles came out over 4 kJ/mol lower. The largest fall in a barrier was 41 kJ/mol (13%). The reaction enthalpies moved by a mean of 0.1 kJ/mol (0.04%). That leaves out 1 whose repeat hadn't ended.", "doubts": ["Some of these results are doubtful; see the notes after them."], "products_less_reactants": {"enthalpy_at_298_K_kJ_per_mol": {"ωB97M-V": 306.1, "PBE0-D3(BJ)": 313.9, "r²SCAN-D4": 331.6, "ωB97M(2)": 315.7, "CCSD(T)": 298.6}, "agreement": "The 5 values agree on its sign. They span 33 kJ/mol, or 11% of ωB97M-V's.", "its_parts_kJ_per_mol": {"ωB97M-V electronic energy": 310.2, "spin–orbit shift": -2.0, "PBE0-D3(BJ) zero-point energy": -3.8, "heating to 298 K": 1.7}, "PBE0-D3(BJ)_entropy_at_298_K_J_per_mol_K": 138, "ωB97M-V_Gibbs_energy_at_1_bar_kJ_per_mol": {"298 K": 265, "500 K": 236, "700 K": 207}, "D3(BJ)_dispersion's_part_of_PBE0's_value_kJ_per_mol": 8.8}, "the_broken_bond_in_PBE0-D3(BJ)": {"ligand": "Cl", "distances_Å": {"Re–Cl": 2.229}, "bond_order": 0.96, "relaxed_force_constant_N_per_m": 265, "ligand's_intrinsic_charge_e": -0.29, "ligand's_Bader_charge_e": -0.44, "electronic_energy_to_part_the_unrelaxed_fragments_kJ_per_mol": 363, "their_relaxation_afterwards_kJ_per_mol": {"the rest": -46, "the ligand": 0}}, "ceilings_on_the_rate": {"method": "A rough ceiling, as no path was searched: the equilibrium constant, times the rate at which the two products would rejoin if every collision of hard spheres 5 Å across did so, and at most kT/h. A barrier to rejoining, a change of spin or the need to line up makes the real rate lower, perhaps by powers of ten. It's the forward rate alone, in the high-pressure limit, so a small molecule at a reactor's pressure can be far slower, and a surface far faster. The rates aren't checked against measurements, and an error of 10 kJ/mol changes one 8-fold at 300 °C. The methods share their entropies, whose error can be tenfold too, and isn't in the spread.", "200 °C": {"log10_of_the_rate_per_s": {"ωB97M-V": -16.6, "PBE0-D3(BJ)": -17.5, "r²SCAN-D4": -19.4, "ωB97M(2)": -17.7, "CCSD(T)": -15.8}, "spread_across_methods_in_powers_of_ten": 3.6, "in_ωB97M-V": {"set_by": "the products' parting", "ΔH_kJ_per_mol": 306, "log10_of_the_prefactor_of_exp(−ΔH/RT)_per_s": 17.1}}, "300 °C": {"log10_of_the_rate_per_s": {"ωB97M-V": -10.7, "PBE0-D3(BJ)": -11.4, "r²SCAN-D4": -13.1, "ωB97M(2)": -11.6, "CCSD(T)": -10.1}, "spread_across_methods_in_powers_of_ten": 3.0, "in_ωB97M-V": {"set_by": "the products' parting", "ΔH_kJ_per_mol": 306, "log10_of_the_prefactor_of_exp(−ΔH/RT)_per_s": 17.1}}, "400 °C": {"log10_of_the_rate_per_s": {"ωB97M-V": -6.6, "PBE0-D3(BJ)": -7.2, "r²SCAN-D4": -8.6, "ωB97M(2)": -7.3, "CCSD(T)": -6.0}, "spread_across_methods_in_powers_of_ten": 2.6, "in_ωB97M-V": {"set_by": "the products' parting", "ΔH_kJ_per_mol": 306, "log10_of_the_prefactor_of_exp(−ΔH/RT)_per_s": 17.1}}}, "species": [{"species": "ReCl4", "name": "rhenium tetrachloride", "formula": "Cl4Re", "spin": "quartet", "⟨S²⟩_in_ωB97M-V": 3.765, "spins_tried": ["doublet", "quartet"], "electronic_energies_of_other_low_spins_over_this_one_kJ_per_mol": {"doublet": {"ωB97M-V": 18.1, "PBE0-D3(BJ)": 21.0, "r²SCAN-D4": 20.4, "ωB97M(2)": 8.8}}, "starts_relaxed": {"by the learned potential": 34, "by DFT, until clearly higher": 11}, "in_PBE0-D3(BJ)": {"bonds_to_the_centre": [{"ligand": "Cl", "count": 4, "distances_Å": {"Re–Cl": 2.228}, "bond_order": 0.97, "relaxed_force_constant_N_per_m": 265, "ligand's_intrinsic_charge_e": -0.29}], "angles_degrees": {"Cl–Re–Cl": [92, 119]}, "centre's_charge_e": {"intrinsic": 1.15, "Bader": 1.74}, "centre's_intrinsic_spin_population": 2.44, "dipole_moment_D": 0.0, "highest_filled_level_eV": -6.97, "orbital_gap_eV": 3.18, "zero_point_energy_kJ_per_mol": 12.5, "entropy_at_298_K_J_per_mol_K": 388, "strongest_harmonic_infrared_bands_[cm⁻¹,km/mol]": [[383, 113], [420, 82]], "atoms_Å": "Re 0.000 0.000 0.000; Cl 0.534 -1.877 -1.074; Cl -2.088 0.254 0.734; Cl 0.695 1.272 -1.692; Cl 0.851 0.350 2.030"}}, {"species": "ReCl3", "name": "rhenium trichloride", "formula": "Cl3Re", "spin": "quintet", "⟨S²⟩_in_ωB97M-V": 6.017, "spins_tried": ["singlet", "triplet", "quintet"], "electronic_energies_of_other_low_spins_over_this_one_kJ_per_mol": {"triplet": {"ωB97M-V": 16.5, "PBE0-D3(BJ)": 26.6, "r²SCAN-D4": 17.5, "ωB97M(2)": 7.4}, "broken-symmetry singlet (a mixture of spins, with ⟨S²⟩ = 1.10 in ωB97M-V)": {"ωB97M-V": 50.6, "PBE0-D3(BJ)": 57.4, "r²SCAN-D4": 37.7, "ωB97M(2)": 40.5}}, "starts_relaxed": {"by the learned potential": 54, "by DFT, until clearly higher": 15}, "in_PBE0-D3(BJ)": {"bonds_to_the_centre": [{"ligand": "Cl", "count": 3, "distances_Å": {"Re–Cl": 2.242}, "bond_order": 0.95, "relaxed_force_constant_N_per_m": 241, "ligand's_intrinsic_charge_e": -0.33}], "angles_degrees": {"Cl–Re–Cl": [94, 133]}, "centre's_charge_e": {"intrinsic": 1.06, "Bader": 1.47}, "centre's_intrinsic_spin_population": 3.58, "dipole_moment_D": 0.93, "highest_filled_level_eV": -6.88, "orbital_gap_eV": 3.17, "zero_point_energy_kJ_per_mol": 8.7, "entropy_at_298_K_J_per_mol_K": 361, "strongest_harmonic_infrared_bands_[cm⁻¹,km/mol]": [[384, 19], [395, 39], [407, 85]], "atoms_Å": "Re 0.000 0.000 0.000; Cl -1.053 1.209 -1.568; Cl -1.748 -0.013 1.404; Cl 2.059 -0.879 0.120"}}, {"species": "Cl", "name": "chlorine atom", "formula": "Cl", "smiles": "[Cl]", "spin": "doublet", "⟨S²⟩_in_ωB97M-V": 0.752}], "notes_on_the_results": {"doubts": ["In ωB97M-V the doublet of ReCl4 is only 18 kJ/mol higher, which is too little to be sure of its spin.", "In ωB97M-V the triplet of ReCl3 is only 16 kJ/mol higher, which is too little to be sure of its spin."]}, "run_times": ["search over shapes, conformers and spins, with the learned potential OrbMol-v2, 2 runs (4 to 5 atoms): 46 s each on 4 vCPUs (AMD EPYC).", "PBE0-D3(BJ) relaxations and vibrations, in the DFT code, 3 runs (1 to 5 atoms): 5 to 5,677 s each on 4 vCPUs (AMD EPYC, Intel Xeon).", "single points in four functionals, with PBE0's charges and bond orders, in the DFT code, 6 runs (1 to 5 atoms): 7 to 477 s each on 4 vCPUs (AMD EPYC, Intel Xeon).", "PBE0 single points without and with spin–orbit coupling, in the DFT code, 3 runs (2 to 5 atoms): 3 to 91 s each on 4 vCPUs (AMD EPYC).", "CCSD(T) in a triple-zeta basis, and MP2 in a quadruple-zeta one, in the DFT code (5 atoms): 250 s on 16 vCPUs (AMD EPYC).", "CCSD(T) in a triple-zeta basis, and MP2 in a quadruple-zeta one, in the DFT code (4 atoms): 198 s on 8 vCPUs (AMD EPYC).", "CCSD(T) in a triple-zeta basis, and MP2 in a quadruple-zeta one, in the DFT code (1 atoms): 4 s on 4 vCPUs (AMD EPYC).", "PBE0-D3(BJ) single points of the two unrelaxed fragments, in the DFT code (4 atoms): 18 s on 4 vCPUs (AMD EPYC)."]}